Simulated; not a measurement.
{"formula": "La12In3Bi", "space_group": "P4/mmm", "property": "electric field gradients and quadrupole couplings", "method": {"name": "r²SCAN", "program": "dft", "known_error": "In our tests on 74 crystals, none a known magnet or with a U, 83 quadrupole couplings lay typically 10% from the measured ones, but small ones can be far off, and in four salts with nearly degenerate d orbitals Fe's Mössbauer splittings were mostly 1.6 to 3 times too large."}, "notes": ["The gradients are for atoms at rest. Vzz is the tensor's principal value of largest size. A coupling is the size of eQVzz/h, for the isotope's tabulated quadrupole moment Q (Stone, IAEA, INDC(NDS)-0833, 2021, and for Bi arXiv:2503.19488). A site's number counts its element's sites in the structure's order. The gradients are calculated with harder PAW data than usual, which can change the gradients at elements other than Bi by about a tenth.", "Spin–orbit coupling is left out, which can move the gradients at and beside In and Bi. In our tests it moved some heavy elements' by next to nothing, and Bi's in Bi₂Se₃ by over half.", "The gradients are those of the magnetic state, whose order, uneven filling of the orbitals or slight distortion can give a site a gradient or an asymmetry that the structure's symmetry forbids. Where it makes a site's atoms differ, the largest is given. An NQR line leaves out the hyperfine field of that order, which would split it."], "caution": "The crystal's structure or ground state is in some doubt; see the notes after the results.", "structure": {"cell": {"a": 5.086, "c": 20.286}, "sites": [["La", "1a", 0, 0, 0], ["La", "1b", 0, 0, 0.5], ["La", "2g", 0, 0, 0.2503], ["La", "4i", 0, 0.5, 0.1255], ["La", "4i", 0, 0.5, 0.3749], ["In", "1c", 0.5, 0.5, 0], ["In", "2h", 0.5, 0.5, 0.2497], ["Bi", "1d", 0.5, 0.5, 0.5]], "relaxed_in": "r²SCAN", "starting_structure": "a calculated one from the Alexandria database"}, "values": {"sites": {"La1": {"Vzz_1e21_V_per_m2": 15.7, "asymmetry": 0.0, "isotope": "139La", "quadrupole_coupling_size_MHz": 78.4, "highest_NQR_line_MHz": 16.8}, "La2": {"Vzz_1e21_V_per_m2": 8.45, "asymmetry": 0.0, "isotope": "139La", "quadrupole_coupling_size_MHz": 42.1, "highest_NQR_line_MHz": 9.02}, "La3": {"Vzz_1e21_V_per_m2": 15.3, "asymmetry": 0.0, "isotope": "139La", "quadrupole_coupling_size_MHz": 76.2, "highest_NQR_line_MHz": 16.3}, "La4": {"Vzz_1e21_V_per_m2": 15.8, "asymmetry": 0.07, "isotope": "139La", "quadrupole_coupling_size_MHz": 78.7, "highest_NQR_line_MHz": 16.9}, "La5": {"Vzz_1e21_V_per_m2": 11.8, "asymmetry": 0.03, "isotope": "139La", "quadrupole_coupling_size_MHz": 58.8, "highest_NQR_line_MHz": 12.6}, "In1": {"Vzz_1e21_V_per_m2": -0.11, "asymmetry": 0.0, "isotope": "115In", "quadrupole_coupling_size_MHz": 2.08, "highest_NQR_line_MHz": 0.346}, "In2": {"Vzz_1e21_V_per_m2": -0.69, "asymmetry": 0.0, "isotope": "115In", "quadrupole_coupling_size_MHz": 12.9, "highest_NQR_line_MHz": 2.14}, "Bi": {"Vzz_1e21_V_per_m2": 0.5, "asymmetry": 0.0, "Vzz_axis": "along c", "isotope": "209Bi", "quadrupole_coupling_size_MHz": 5.1, "highest_NQR_line_MHz": 0.85}}}, "ground_state": {"method": "r²SCAN", "program": "dft", "energy_above_hull_meV_per_atom": 26, "magnetic_order": "ferromagnetic", "kind_of_order_is_decided_in_this_method": false}, "notes_on_the_results": {"notes": ["By Löwdin's projections, Bi's p orbital along the axis of Vzz holds 1.20 electrons, and the two across it 1.21 each on average. These counts move charge from anions to cations, so they compare only between sites with like neighbours, and to about 0.03 electron. In our tests an imbalance of under 0.2 electron followed the gradient poorly.", "At La1, La2, La3, La4, La5, In1 and In2, a coarser mesh of k-points may change the gradient by up to a quarter, or by 0.04 × 10²¹ V/m² where it is small.", "The remaining notes are on the crystal's structure and ground state.", "The magnetic order is undecided, since the lowest states are too close to rank with confidence. DFT often gives a metal weak moments that the real one lacks, so this one's may not be real."]}, "run_times": {"this_property": ["r²SCAN single point with electric field gradients, 2 runs (16 atoms, spin-polarised, 800 eV cutoff): 2.3 min (196 k-points) and 4.4 min (392 k-points) on 16 vCPUs (AMD EPYC).", "r²SCAN single point (16 atoms, 400 k-points, spin-polarised): 2.3 min on 16 vCPUs (AMD EPYC).", "Together these used 2.4 vCPU-hours."]}}